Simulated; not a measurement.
{"formula": "Rb2HfSi3O9", "space_group": "P6_3/m", "property": "relaxed structure and formation energy", "method": {"name": "r²SCAN", "program": "dft", "known_error": "On oxides and halides in our tests, it missed measured formation enthalpies by 0.07 eV per atom and volumes by 1% on average. Its competing phases and elements may have used any of our builds. Put on one zero, their energies agreed within 0.13 meV per atom in nine of ten, but about one magnetic run in fifty ended in another state."}, "notes": ["A learned potential took the relaxation's first steps, and DFT finished it. No distortion of lower symmetry was looked for, except any that an order of spins or orbitals brings, so the crystal may be unstable against one.", "The values with spin–orbit coupling rest on a further run, with no atom moved. All the others leave it out.", "The hull is built from a list of measured and predicted phases of these elements, in the same method. Most of those were relaxed by a learned potential and then loosely by DFT, which in a few left the potential's cell as it was.", "In our tests the cohesive energies of 22 transition metals missed by 0.4 eV per atom on average, and a compound carries its elements' errors in proportion.", "A label such as O1 counts that element's sites, in the structure's order.", "The formation energy is relative to bcc Rb, hcp Hf, diamond Si and O₂ molecules.", "Our list of phases has no other structure of this formula, so none was compared.", "The gap in r²SCAN is typically 20 to 30% too narrow, by our tests."], "structure": {"cell": {"a": 7.051, "c": 10.219}, "sites": [["Rb", "4f", "1/3", "2/3", 0.059], ["Hf", "2b", 0, 0, 0], ["Si", "6h", 0.3864, 0.1363, 0.25], ["O", "6h", 0.4952, 0.4046, 0.25], ["O", "12i", 0.0345, 0.7785, 0.6166]], "relaxed_in": "r²SCAN", "before_relaxation": {"source": "a calculated one from the Open Quantum Materials Database", "space_group": "P6_3/m", "cell": {"a": 7.005, "c": 10.209}, "sites": [["Rb", "4f", "1/3", "2/3", 0.0593], ["Hf", "2b", 0, 0, 0], ["Si", "6h", 0.3849, 0.1323, 0.25], ["O", "6h", 0.4898, 0.4032, 0.25], ["O", "12i", 0.0277, 0.7732, 0.6156]]}}, "values": {"formation_energy_eV_per_atom": -3.089, "energy_above_hull_meV_per_atom": 0, "cohesive_energy_eV_per_atom": 6.25, "band_gap_eV": 5.61, "gap_is_direct": false, "least_direct_gap_eV": 5.83, "density_g_per_cm3": 4.36, "volume_Å3_per_atom": 14.66, "magnetic_order": "none", "formation_energy_with_spin_orbit_eV_per_atom": -3.088, "band_gap_with_spin_orbit_eV": 5.61, "least_direct_gap_with_spin_orbit_eV": 5.83, "dimensions_of_bonding": 3, "is_polar": false, "nearest_neighbours_Å": {"Si–O": 1.6, "Hf–O": 2.07, "Rb–O": 2.96}, "neighbours": {"Rb": "12 O at 2.96 to 3.51 Å", "Hf": "6 O at 2.07 Å [HfO₆ octahedron]", "Si": "4 O (2 at 1.60, 1 at 1.65 and 1 at 1.66 Å) [SiO₄ tetrahedron, angles 106 to 117°]", "O1": "2 Si at 1.65 and 1.66 Å (134° apart) and 4 Rb (2 at 3.26 and 2 at 3.51 Å)", "O2": "1 Si at 1.60 Å, 1 Hf at 2.07 Å (Si–O–Hf 144°) and 2 Rb at 2.96 and 3.15 Å"}, "shortest_distances_of_other_pairs_Å": {"Si–Si": 3.04, "Hf–Si": 3.5, "Rb–Si": 3.61, "Rb–Rb": 3.9}, "lowest_mixture_of_other_formulas": [{"formula": "Rb2HfSi2O7", "space_group": "P2_1/m", "share_of_atoms": 0.8, "formation_energy_eV_per_atom": -3.063, "structure_is_by_analogy": true}, {"formula": "SiO2", "space_group": "P3_221", "share_of_atoms": 0.2, "formation_energy_eV_per_atom": -3.021, "structure_is_from": "the Materials Project"}], "energy_above_that_mixture_meV_per_atom": -34}, "notes_on_the_results": {"notes": ["Through its 6 O, Hf shares corners with 6 Si. Through its 4 O, Si shares corners with 2 Hf and 2 Si (Si–O–Si 134°). That count leaves out Rb.", "The relaxed crystal is itself among the listed phases, one from OQMD.", "No moments survive from a start with parallel spins.", "The band gap is indirect, from M to Γ. The least direct gap lies at a point near k = (0.03, 0.03, 0). Here k is in the reciprocal axes of the conventional cell."]}, "run_times": {"relaxation_and_ground_state": ["The learned potential PET-MAD, first guess at the structure, which DFT may not use (30 atoms): 11 s on 4 vCPUs (AMD EPYC).", "r²SCAN single point, 3 runs (30 atoms): from 14 s (48 k-points, spin-polarised) to 19 s (108 k-points) on 4 vCPUs, summing to 51 s.", "r²SCAN relaxation (30 atoms, 48 k-points, 5 steps): 14 s on 4 vCPUs (AMD EPYC 9R45).", "r²SCAN single point with band energies, 3 runs (30 atoms, 48 k-points): from 13 s (bands at 10 k-points) to 37 s (bands at 25 k-points) on 16 vCPUs (Intel Xeon), summing to 63 s.", "r²SCAN+SOC single point with band energies (30 atoms, 18 k-points, bands at 9 k-points): 24 s on 16 vCPUs (Intel Xeon).", "Together these used 28 vCPU-minutes."]}}